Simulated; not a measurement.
{"formula": "UPdSi", "space_group": "Pnma", "property": "orbital make-up of the electronic states", "method": {"name": "r²SCAN, with Löwdin's projections of the states", "program": "our DFT code", "known_error": "In our tests on 61 crystals, our DFT code and VASP agreed within 0.05 eV on a centre and 1 point on a share nine times in ten, but another choice of orbitals often changes a share by 10 to 60% of itself, and typically moves a centre by 0.1 eV, or by 0.3 for an early metal's d and 0.7 for a metal's p."}, "notes": ["Our DFT code projects the states on free atoms' orbitals, made orthogonal by Löwdin's method, and our own script averages over energy, so counts and shares are approximate.", "A shell's centre is the mean energy of the middle 80% of its filled states, over all its element's atoms, and its marks are the means around their 10% and 90% points. Its count includes its share of the bonds, so a formally empty shell has one too.", "Energies are from the Fermi level, and states are counted down to −12 eV, or −17 for U 6d and Si 3p. A shell may have gaps between its marks, so its centre is a mean and needn't be a level. Weight in a distant band can pull a mark far out, and the centre too.", "In reality the 5f states of U are much changed by spin–orbit coupling and by correlation, which are left out, so their figures are only a rough guide.", "Densities of states are of both spins, and are converged to about 5%, except beside narrow peaks and in dips. Those at the Fermi level are averaged over about 0.1 eV, so beside a steep edge they take in its tail.", "The rest of the states lies in shells that aren't named, such as most elements' outer s, or in no orbital, as between the atoms. Most metals' empty p shells aren't projected on, so their neighbours' counts and shares take in part of that weight.", "The d shell of U is wide enough to take in part of the neighbours' states, so its weight in the filled states and at the Fermi level can be too high.", "The remaining notes are on the crystal's structure and ground state.", "A partly filled 5f shell has several states in r²SCAN, and a calculation can end in one that is up to 0.1 eV per atom above the lowest, with another gap and another ranking of the magnetic orders. In our tests, r²SCAN's volumes for metals with moments on uranium ran from 4% too small to 7% too large.", "DFT can miss strong correlation in the 5f bands of uranium, so the real states at the Fermi level may be quite different.", "r²SCAN can give a metal moments that are too large, or that the real one lacks, and can choose the wrong order."], "caution": "The crystal's structure or ground state is in some doubt; see the notes after the results.", "values": {"filled_shells": {"U 6d": {"electrons_per_atom": 2.7, "centre_eV": -2.9, "lower_mark_eV": -7.4, "upper_mark_eV": -0.5}, "U 5f": {"electrons_per_atom": 2.9, "centre_eV": -0.64, "lower_mark_eV": -2.4, "upper_mark_eV": -0.2}, "Pd 4d": {"electrons_per_atom": 9.1, "centre_eV": -3.91, "lower_mark_eV": -5.1, "upper_mark_eV": -2.2}, "Si 3p": {"electrons_per_atom": 2.8, "centre_eV": -2.81, "lower_mark_eV": -5.2, "upper_mark_eV": -0.6}}, "states_at_the_fermi_level_per_eV_per_atom": 0.75, "mean_states_per_eV_per_atom_in_ranges_from_the_fermi_level": {"−1.5 to 0 eV": 1.13, "−0.3 to 0 eV": 1.12, "0 to 0.3 eV": 0.64, "0 to 1.5 eV": 1.22}, "shares_at_the_fermi_level_percent": {"U 5f": 62, "U 6d": 15, "Si 3p": 12, "Pd 4d": 8, "the rest": 4}, "states_at_the_fermi_level_per_eV_per_atom_of_its_element": {"U 6d": 0.34, "U 5f": 1.39, "Pd 4d": 0.17, "Si 3p": 0.26}}, "structure": {"cell": {"a": 7.18, "b": 4.335, "c": 7.399}, "sites": [["U", "4c", -0.0091, 0.25, 0.1966], ["Pd", "4c", 0.1799, 0.25, 0.579], ["Si", "4c", 0.2971, 0.25, 0.9023]], "relaxed_in": "r²SCAN", "starting_structure": "a calculated one from the Materials Project"}, "ground_state": {"method": "r²SCAN", "program": "our DFT code", "energy_above_hull_meV_per_atom": 0, "magnetic_order": "antiferromagnetic"}, "notes_on_the_results": {"notes": ["Within 1.5 eV of the Fermi level the density of states, per eV and atom and averaged over about 0.1 eV, is highest (2.02) at +1.35 eV. Within 1.5 eV of the Fermi level it is lowest (0.54) at +0.25 eV.", "The remaining notes are on the crystal's structure and ground state.", "The ground state's moments on uranium are the spins alone, without the orbital moments that spin–orbit coupling brings. The real moments on uranium, and their order, may be quite different, and in many such metals they vanish.", "In its magnetic order, a distortion shifts atoms by up to 0.02 Å, which is averaged out in the structure that is given."]}, "run_times": {"this_property": ["Our DFT code, r²SCAN single point with density of states (24 atoms, 5×5×5 k-mesh, 9×9×9 k-mesh for the density of states, spin-polarised): 12 min on 16 vCPUs (AMD EPYC)."]}}